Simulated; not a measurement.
{"formula": "Am2Pd3AuSi4", "space_group": "P-4m2", "property": "Mössbauer parameters", "of": {"nucleus": "197Au"}, "method": {"name": "r²SCAN", "program": "dft", "known_error": "Those of linear gold(I) were 11 to 38% too small, and those of square-planar gold(III) up to 1.9 mm/s off, most of all where the measured one is near zero. These runs use the DFT code's usual PAW data, as the ground state did."}, "notes": ["The hyperfine field rests on the calculated magnetic order, leaves out its orbital and dipolar parts, which can be as large, and isn't given as a value. It has hardly been tested at this nucleus, and may be several times off.", "Spin–orbit coupling is left out, which can move the gradients at and beside Am and Au. In our tests it moved some heavy elements' by next to nothing, and Bi's in Bi₂Se₃ by over half.", "The gradients are those of the magnetic state, whose order, uneven filling of the orbitals or slight distortion can give a site a gradient or an asymmetry that the structure's symmetry forbids.", "The line was fitted to shifts from −1.47 to +2.45 mm/s, so one outside that range may be further off.", "The remaining notes are on the crystal's structure and ground state.", "Nearly all the compounds of Am from which the hull is built are copies of like elements' compounds, so a missing competing phase is likelier than usual.", "A partly filled 5f shell has several states in r²SCAN, and a calculation can end in one that is up to 0.1 eV per atom above the lowest, with another gap and another ranking of the magnetic orders. In our tests, r²SCAN's volumes for metals with moments on americium ran from 4 to 15% too large. In our tests against measurement, r²SCAN bound trivalent americium too weakly, by about 0.8 eV for each Am atom, and tetravalent by 0.4. So it can make americium divalent where it really isn't.", "The ground state's moments on americium are the spins alone, without the orbital moments that spin–orbit coupling brings. In trivalent americium, the usual kind, the orbital moment cancels the spin, so americium may really have no moment.", "DFT can miss strong correlation in the 5f bands of americium, so the real states at the Fermi level may be quite different.", "r²SCAN can give a metal moments that are too large, or that the real one lacks, and can choose the wrong order."], "caution": "The crystal's structure or ground state is in some doubt; see the notes after the results.", "structure": {"cell": {"a": 4.213, "c": 10.044}, "sites": [["Am", "2g", 0, 0.5, 0.2486], ["Pd", "1a", 0, 0, 0], ["Pd", "1b", 0.5, 0.5, 0], ["Pd", "1c", 0.5, 0.5, 0.5], ["Au", "1d", 0, 0, 0.5], ["Si", "2g", 0, 0.5, 0.6373], ["Si", "2g", 0, 0.5, 0.8718]], "relaxed_in": "r²SCAN", "starting_structure": "a calculated one, made by putting other elements into a structure from the Materials Project or the Crystallography Open Database, with its cell estimated from like compounds, by learned potentials and a fit to DFT's volumes"}, "values": {"sites": {"Au": {"isomer_shift_mm_per_s": null, "quadrupole_splitting_mm_per_s": -0.33, "Vzz_1e21_V_per_m2": -3.08, "asymmetry": 0, "Vzz_axis": "along c", "contact_hyperfine_field_T": null}}}, "ground_state": {"method": "r²SCAN", "program": "dft", "energy_above_hull_meV_per_atom": 0, "magnetic_order": "antiferromagnetic"}, "notes_on_the_results": {"notes": ["The parameters are for atoms at rest. Velocities are for the γ ray of 77.3 keV. The splitting has the sign of eQVzz, for the ground level's tabulated quadrupole moment Q of +547 mb (Stone, IAEA, INDC(NDS)-0833, 2021).", "At Au the isomer shift comes out as +2.90 mm/s.", "At Au the calculation gives a contact hyperfine field of zero.", "By Löwdin's projections in the DFT code, Au's d orbitals hold 9.52 electrons, and dxy + dx²−y² − (dxz + dyz)/2 − dz² is +0.02, with z along the axis of Vzz. These counts move charge from anions to cations, so they compare only between sites with like neighbours, and to about 0.03 electron. A positive imbalance makes Vzz more positive, but uneven p orbitals, which aren't counted, often outweigh it.", "The isomer shift is against a source in Pt, from the density at the nucleus by a straight line that is fitted to the measured shifts of 12 sites. It misses those by nearly a fifth of their range, so the shift isn't given as a value.", "The remaining notes are on the crystal's structure and ground state.", "Spin–orbit coupling takes the ground state's density of states at the Fermi level from 0.61 to 0.79 per eV per atom. So large a change may come from a sharp peak, and is then unreliable."]}, "run_times": {"this_property": ["r²SCAN single point with electric field gradients (10 atoms, 2,250 k-points, spin-polarised): 4.7 min on 16 vCPUs (Intel Xeon).", "r²SCAN single point with electric field gradients on a coarser k-mesh as a check (10 atoms, 1,024 k-points, spin-polarised): 3.3 min on 16 vCPUs (Intel Xeon).", "r²SCAN single point (10 atoms, 486 k-points, spin-polarised): 80 s on 16 vCPUs (Intel Xeon).", "Together these used 2.5 vCPU-hours."]}}